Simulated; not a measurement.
{"formula": "LiBeP", "space_group": "P4/nmm", "property": "spin–orbit splittings at the band edges", "method": {"name": "r²SCAN with spin–orbit coupling", "program": "dft", "known_error": "In our tests on 11 semiconductors with no atom heavier than tellurium, r²SCAN's split-off energies were typically 5% under the measured ones (in Carrier and Wei, arXiv:cond-mat/0403409), while its gaps are usually too narrow, and its spin splittings have had only one test against measurement (Sakano et al., arXiv:1205.3005)."}, "notes": ["The bands, and so the gap, were made self-consistent with spin–orbit coupling, with no atom moved.", "The crystal has an inversion, which with time reversal keeps every level twofold, so no band's spins are split.", "The remaining notes are on the crystal's structure and ground state.", "The gap in r²SCAN is typically 20 to 30% too narrow, by our tests."], "structure": {"origin_choice": 2, "cell": {"a": 3.608, "c": 6.003}, "sites": [["Li", "2c", 0.25, 0.25, 0.3535], ["Be", "2a", 0.75, 0.25, 0], ["P", "2c", 0.25, 0.25, 0.783]], "relaxed_in": "r²SCAN", "starting_structure": "a measured one from the Crystallography Open Database"}, "values": {"r²SCAN_gap_without_the_coupling_eV": 1.52, "r²SCAN_gap_with_the_coupling_eV": 1.51, "valence_top_at": "Γ", "conduction_bottom_at": "Z", "valence_spin_splitting_meV": 0, "valence_spin_splitting_coefficient_α_eV_Å": 0, "conduction_spin_splitting_meV": 0, "conduction_spin_splitting_coefficient_α_eV_Å": 0}, "ground_state": {"method": "r²SCAN", "program": "dft", "energy_above_hull_meV_per_atom": 0, "magnetic_order": "none"}, "notes_on_the_results": {"notes": ["Without the coupling, neither edge is a threefold level that lies clear of the other bands, so no split-off energy is given."]}, "run_times": {"this_property": ["r²SCAN+SOC single point with band energies (6 atoms, 128 k-points, with a search for the band edges over many further k-points): 5 s on 16 vCPUs (AMD EPYC)."]}}